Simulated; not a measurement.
{"material": "amorphous Al₇₅Si₁₆Y₉ oxynitride with 39% N", "family": "silicate glasses and oxynitrides", "design": {"base": "Al", "second": "Si", "second_percent": 16, "third": "Y", "third_percent": 9, "fourth": null, "fourth_percent": 0, "nitrogen": 39}, "nominal_atomic_percent": {"Al": 32.3, "N": 22.21, "O": 34.73, "Si": 6.89, "Y": 3.88}, "method": "One cell of this glass, which learned potentials quenched from the melt and DFT then relaxed. One cell's values scatter about the glass's. Springs kept the hot anions from pairing. So fast a quench leaves more disorder than a real glass has, and the composition may really crystallise or unmix. VASP then calculated the cells in r²SCAN+rVV10 at one k-point, without spin. A cell counts as relaxed if no force is over 0.15 eV/Å. A learned potential proposes how the ions follow a strain or a field, and directions in which it slides are pinned. That can leave one cell's modulus a fifth too high. The moduli are Voigt's averages, an upper bound. Neighbours are counted within 1.32 times the cation's usual distance to its three nearest anions, and their means are over the cations. The mean bond length averages each kind of bond's median. The formation energy is from the elements' crystals and molecules, whose runs had their own cutoff and k-meshes, with no correction. The electrons' responses are plain r²SCAN's. The spectrum is of independent electrons on a finer mesh, with the empty bands raised by HSE06's shift. Tauc's line is fitted where α is 30,000 to 200,000 per cm, and no gap is given where it ends well below the cells' lowest transitions. The index is at 633 nm, from ε∞ in a finite field, with that spectrum's dispersion.", "check_against_measurements": {"summary": "Against measurements on dense films and bulk glasses of oxides and oxynitrides, this method's mean error, and its root-mean-square error in a change, were: density 1% low and 5% (45 cases); Young's modulus 18% low and 21% (29 cases); index 1% high and 3% (34 cases); dielectric constant κ 3% low and 37% (76 cases); Tauc gap 13% low and 23% (31 cases, and 1 with no value). Over amorphous materials of all sorts, they were 1% high and 2% for 50 bond lengths, and 1% high and 13% for 53 coordination numbers. No formation energy or thermal conductivity was compared.", "properties": {"density": {"bar": "met", "least_change_taken_as_resolved": "12%"}, "Young's modulus": {"bar": "missed, with an error in a change of 21% (23% among films), against a bar of 11% and 64% for predicting no change", "least_change_taken_as_resolved": "26%"}, "refractive index": {"bar": "missed, with an error in a change of 4.1% among films, against a bar of 3.5% and 19% for predicting no change", "least_change_taken_as_resolved": "7%"}, "dielectric constant κ": {"bar": "missed, with an error in a change of 37% (45% among films), against a bar of 15% and 90% for predicting no change", "least_change_taken_as_resolved": "45%"}, "Tauc gap": {"bar": "missed, with an error in a change of 23%, against a bar of 9% and 39% for predicting no change", "least_change_taken_as_resolved": "26%"}, "mean bond length": {"bar": "missed, with an error in a change of 2.7% among films, against a bar of 2% and 22% for predicting no change", "least_change_taken_as_resolved": "4%"}, "mean coordination number": {"bar": "missed, with an error in a change of 13% (15% among films), against a bar of 10% and 69% for predicting no change", "least_change_taken_as_resolved": "17%"}}}, "atoms_in_the_cell": {"Al": 32, "N": 22, "O": 35, "Si": 7, "Y": 4}, "density_g_per_cm3": 3.348, "youngs_modulus_gpa": 168.465, "mean_coordination": 4.302, "mean_bond_length_angstrom": 1.879, "formation_energy_ev_per_atom": -2.481, "bulk_modulus_gpa": 117.89, "shear_modulus_gpa": 66.754, "failures": [], "structure_from_the_learned_potential": {"cubic_cell_side_angstrom": 10.43, "positions_angstrom": {"Al": [[0.154, 7.567, 7.608], [3.755, 1.557, 9.861], [6.078, 3.282, 0.055], [9.22, 10.114, 7.678], [10.41, 3.295, 1.551], [8.131, 7.547, 2.353], [4.645, 5.013, 4.92], [2.643, 1.074, 7.0], [3.613, 4.706, 9.13], [3.779, 2.248, 4.739], [7.134, 10.188, 0.998], [1.509, 2.703, 9.251], [5.567, 5.937, 7.503], [9.362, 4.318, 5.971], [3.835, 9.194, 0.935], [4.74, 9.557, 4.953], [7.02, 10.065, 3.886], [5.512, 6.499, 10.395], [1.92, 0.622, 1.681], [7.635, 8.352, 9.711], [4.843, 1.34, 2.373], [2.404, 6.117, 4.361], [8.152, 2.679, 8.307], [9.598, 9.084, 4.86], [0.887, 5.386, 9.513], [9.635, 1.078, 10.358], [8.21, 5.076, 3.123], [5.383, 2.806, 7.002], [8.249, 5.41, 8.795], [9.712, 9.778, 1.798], [8.135, 1.589, 5.592], [1.468, 9.857, 9.457]], "N": [[3.706, 0.705, 1.008], [8.728, 1.026, 8.821], [0.581, 10.38, 0.558], [2.223, 1.081, 8.777], [2.024, 7.55, 7.476], [4.031, 5.801, 3.372], [0.295, 9.66, 3.416], [2.95, 8.84, 9.809], [8.794, 3.488, 2.405], [4.657, 6.812, 8.776], [7.04, 2.111, 6.962], [0.773, 4.868, 0.877], [8.572, 0.891, 1.463], [8.152, 8.694, 3.818], [2.204, 2.507, 5.828], [9.3, 0.156, 5.894], [8.38, 8.733, 0.944], [9.42, 6.332, 2.613], [2.087, 7.878, 4.672], [6.233, 2.417, 1.649], [1.796, 4.185, 8.199], [6.758, 6.31, 2.788]], "O": [[6.028, 10.254, 2.38], [5.137, 8.269, 3.851], [1.386, 7.39, 2.075], [5.048, 3.361, 5.306], [4.024, 8.962, 6.41], [4.841, 4.292, 7.844], [2.497, 6.115, 9.749], [7.245, 6.618, 9.976], [1.834, 10.166, 6.12], [8.208, 5.116, 4.926], [6.261, 9.585, 9.997], [0.073, 2.625, 10.28], [3.773, 2.751, 3.041], [6.356, 9.959, 5.542], [1.418, 5.138, 3.292], [0.146, 9.204, 8.399], [9.69, 7.764, 6.094], [5.36, 2.043, 9.311], [7.534, 1.398, 3.883], [4.813, 7.578, 1.298], [4.941, 4.78, 0.177], [9.461, 2.719, 5.309], [2.706, 9.463, 2.404], [9.956, 6.331, 8.821], [4.25, 0.638, 4.14], [1.106, 2.084, 2.417], [7.306, 6.067, 7.482], [3.015, 3.214, 10.209], [2.997, 5.093, 5.717], [9.076, 4.09, 7.72], [0.554, 4.914, 5.901], [5.452, 6.237, 5.803], [4.39, 1.313, 6.902], [7.494, 3.859, 9.567], [7.891, 8.909, 8.042]], "Si": [[7.773, 2.162, 2.341], [1.589, 8.572, 3.2], [0.511, 5.989, 2.16], [1.84, 4.121, 6.461], [5.204, 6.962, 2.893], [2.453, 8.594, 6.191], [3.079, 7.466, 8.869]], "Y": [[3.05, 4.329, 1.844], [6.215, 0.092, 7.856], [0.544, 1.333, 4.667], [7.472, 7.103, 5.438]]}}, "structure_relaxed_by_dft": {"cubic_cell_side_angstrom": 10.424, "positions_angstrom": {"Al": [[0.158, 7.56, 7.603], [3.757, 1.553, 9.857], [6.079, 3.277, 0.062], [9.217, 10.095, 7.663], [10.4, 3.289, 1.55], [8.125, 7.546, 2.344], [4.643, 5.015, 4.908], [2.648, 1.07, 6.998], [3.612, 4.703, 9.133], [3.772, 2.246, 4.737], [7.131, 10.168, 0.995], [1.51, 2.705, 9.253], [5.568, 5.922, 7.496], [9.361, 4.337, 5.967], [3.83, 9.19, 0.94], [4.735, 9.548, 4.961], [7.017, 10.063, 3.884], [5.508, 6.49, 10.396], [1.91, 0.61, 1.681], [7.634, 8.332, 9.699], [4.833, 1.335, 2.376], [2.38, 6.097, 4.366], [8.163, 2.686, 8.301], [9.595, 9.083, 4.853], [0.887, 5.388, 9.511], [9.621, 1.073, 10.347], [8.201, 5.083, 3.125], [5.387, 2.811, 6.98], [8.247, 5.407, 8.802], [9.702, 9.768, 1.797], [8.143, 1.605, 5.583], [1.467, 9.853, 9.449]], "N": [[3.698, 0.697, 1.008], [8.71, 1.016, 8.806], [0.571, 10.365, 0.552], [2.222, 1.082, 8.776], [2.025, 7.528, 7.476], [4.016, 5.808, 3.368], [0.297, 9.654, 3.408], [2.947, 8.837, 9.803], [8.788, 3.493, 2.406], [4.652, 6.794, 8.77], [7.052, 2.143, 6.945], [0.768, 4.863, 0.873], [8.558, 0.891, 1.461], [8.153, 8.692, 3.807], [2.196, 2.512, 5.839], [9.291, 0.161, 5.885], [8.377, 8.724, 0.932], [9.412, 6.331, 2.597], [2.08, 7.867, 4.673], [6.215, 2.437, 1.672], [1.798, 4.191, 8.203], [6.75, 6.314, 2.779]], "O": [[6.029, 10.256, 2.376], [5.131, 8.271, 3.849], [1.4, 7.367, 2.08], [5.044, 3.361, 5.289], [4.023, 8.945, 6.415], [4.835, 4.281, 7.839], [2.499, 6.11, 9.758], [7.24, 6.6, 9.973], [1.843, 10.159, 6.113], [8.208, 5.139, 4.927], [6.261, 9.572, 9.984], [0.069, 2.617, 10.273], [3.742, 2.743, 3.038], [6.354, 9.947, 5.544], [1.405, 5.113, 3.289], [0.154, 9.198, 8.387], [9.694, 7.767, 6.088], [5.366, 2.032, 9.317], [7.536, 1.398, 3.886], [4.807, 7.579, 1.294], [4.945, 4.773, 0.178], [9.474, 2.734, 5.312], [2.701, 9.451, 2.396], [9.952, 6.338, 8.823], [4.247, 0.635, 4.145], [1.093, 2.071, 2.408], [7.307, 6.058, 7.482], [3.018, 3.209, 10.204], [3.002, 5.082, 5.715], [9.084, 4.099, 7.718], [0.56, 4.943, 5.905], [5.448, 6.235, 5.798], [4.392, 1.318, 6.895], [7.493, 3.85, 9.564], [7.89, 8.887, 8.025]], "Si": [[7.762, 2.17, 2.339], [1.588, 8.561, 3.199], [0.505, 5.975, 2.156], [1.838, 4.125, 6.467], [5.196, 6.962, 2.891], [2.449, 8.578, 6.193], [3.081, 7.46, 8.869]], "Y": [[3.053, 4.334, 1.833], [6.236, 0.113, 7.865], [0.543, 1.341, 4.656], [7.458, 7.131, 5.457]]}}, "run_times": ["melt and quench on the learned potential PET-MAD-S 1.6 (with VASP's single points, to correct its pressure), 6 runs (100 to 102 atoms): 2,641 to 2,952 s each on 4 vCPUs (Intel Xeon).", "r²SCAN+rVV10 relaxation in VASP, 6 runs (100 to 102 atoms): 258 to 448 s each on 16 vCPUs (AMD EPYC, Intel Xeon).", "r²SCAN response to a field in VASP, 4 runs (100 to 102 atoms): 527 to 1,094 s each on 16 vCPUs (AMD EPYC, Intel Xeon).", "r²SCAN+rVV10 force constants in VASP, 4 runs (100 to 102 atoms): 443 to 618 s each on 16 vCPUs (AMD EPYC).", "r²SCAN+rVV10 elastic constants in VASP, 6 runs (100 to 102 atoms): 582 to 890 s each on 16 vCPUs (AMD EPYC, Intel Xeon).", "HSE06 levels in VASP, 4 runs (100 to 102 atoms): 119 to 194 s each on 16 vCPUs (AMD EPYC).", "r²SCAN optical spectrum in VASP, 4 runs (100 to 102 atoms): 435 to 750 s each on 16 vCPUs (AMD EPYC, Intel Xeon)."]}